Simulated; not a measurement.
{"subject": "Diffusion of one Pd adatom on Si(111), with one F on each top Si atom", "series": ["Adatoms on Si(111), with one F on each top Si atom, in which the adatom changes"], "substrate": "The cell has F₉H₉Si₅₄ and one adatom, in 11.53 × 11.53 Å at 120°, and is 25.6 Å high. The slab was cut from the bulk crystal, with 3 bilayers and an H-capped back. The lowest bilayer and its H are held. Its lattice constants are r²SCAN+rVV10's. The full, ordered layer is an idealised ending. The clean slab was relaxed in each semilocal method, also from one random shake, which found nothing lower by over 0.02 eV.", "method": {"r²SCAN+rVV10": "Plane-wave PAW in the DFT code, with a cutoff of 570 eV (the middle of a smooth one), 2 × 2 k-points centred on Γ, Gaussian smearing of 0.01 eV extrapolated to zero, and a dipole correction. Spin is collinear, with a free moment. Each site and saddle is converged to 0.03 eV/Å on DFT's own forces, and each saddle's DFT curvature along its path is negative or nearly zero, unless a doubt says otherwise. Forces had an SCF tolerance of 1e-6 eV an atom, which is looser than the default. Each energy had the default, and the program's search for lower electronic states.", "rev-vdW-DF2": "Converged in the same way in the same cell, with a cutoff of 510 eV. r²SCAN+rVV10's points didn't give its barriers, so it had a search of its own, from those paths.", "PBEsol": "Converged in the same way in the same cell, with a cutoff of 510 eV. r²SCAN+rVV10's points didn't give its barriers, so it had a search of its own, from those paths.", "HSE06+D3(BJ)": "Single points on r²SCAN+rVV10's structures, at 510 eV, with the search for lower electronic states. D3 has its published weights, under which its coefficients can jump along a path, so the barriers are HSE06's without it. Only each route's highest saddle was repeated.", "search": "The learned potential PET-MAD-S v1.6.0, corrected to this case's 40 r²SCAN+rVV10 points, proposed the structures. From 8 unlike places it found 4 sites and traced 4 paths between sites. Exchange with the surface's atoms isn't covered. Every energy here is DFT's, but which sites a saddle joins, and the stability of each point in other directions, rest on that corrected potential. Two uncorrected potentials also relaxed starts on and between the surface's caps, and gave no new low site. Its last rounds also let routes stop at minima beneath the surface that lie above the lowest site, and those then count among its sites.", "left_out": "The energies have no zero-point or thermal part, and no spin–orbit coupling. The cell is neutral, and the surface has no defects but those named."}, "known_errors": ["Against 87 measured barriers on flat faces, mostly of metals, r²SCAN+rVV10's median error is 26% (0.08 eV), more often too high than too low, which misses our mark of 20%. Between cases that share an adatom or a substrate and differ by over 0.1 eV, it has the right order in 169 of 186 pairs, with a mean error of 47% of the mean difference. The measurements have errors too, and those of different laboratories sometimes differ severalfold. Only 9 of them aren't on metals (Ge(001), Si(001), TiO2(110), graphene), and there the median error is 31% (0.09 eV), or 26% in PBEsol.", "Against 26 measured adsorption energies of metal atoms, nearly all on metals, r²SCAN+rVV10's median error is 26% (0.53 eV; always guessing the measured median gives 15%), and it binds too strongly in 21. That misses our mark of 10%.", "A harder search from other starts, begun on another potential, was made for 19 random cases of this sort (4 slower ones, on the less symmetric faces above all, had not ended, and may do worse). It changed 1 of 18 barriers by over 0.03 eV (+0.12 eV), and 3 more had a value in only one of the searches. Rearranged structures are only met by chance, and it met one over 0.1 eV below the usual search's lowest in 4 of those cases. In one its lowest site was 0.1 eV (3%) lower.", "Thicker or wider slabs of this sort weren't tried with an adatom."], "meanings": "An adsorption energy is from the clean slab and the free atom, and is negative where the atom binds. A barrier for hopping is the highest saddle on the lowest route that was found from the adatom's lowest site to a copy of it, less that site's energy. A structure counts as rearranged, and not as a site, if an atom of the slab has left its place, or if the adatom lies over 2 Å below where it would touch the slab from above (by covalent radii). The capping F isn't counted in that height, so a site may lie between the caps or under them. At a site no such F has come off the slab.", "doubts": ["Some of these results are doubtful; see the notes after them."], "energies_eV": {"barrier for hopping, in the easiest direction": {"r²SCAN+rVV10": 0.285, "rev-vdW-DF2": 0.192, "HSE06": 0.287}, "adsorption energy": {"r²SCAN+rVV10": -3.637, "rev-vdW-DF2": -3.092, "PBEsol": -3.91, "HSE06+D3(BJ)": -3.087}}, "not_found": ["The barrier for hopping in the easiest direction isn't given in PBEsol, as its search lost r²SCAN+rVV10's route beneath the surface, which happens if a minimum there falls below the site. "], "agreement_between_methods": ["The barrier for hopping spans 0.095 eV among these 3 methods, or 37% of their mean size.", "The adsorption energy spans 0.823 eV among these 4 methods, or 24% of their mean size.", "They agree on the sign of each energy that more than one of them gives."], "rates_per_second": {"about": "At 25, 100, 250 and 400 °C, for crossing one copy of that saddle from the site that its barrier counts from, by transition-state theory with no tunnelling or recrossing. Every method takes r²SCAN+rVV10's prefactors, which treat the adatom alone, on a held slab, as a quantum harmonic oscillator. The prefactors haven't been checked against measurements, and an error of 0.1 eV in a barrier changes a rate 49-fold at 25 °C and 5.6-fold at 400 °C.", "hopping, in the easiest direction": {"prefactor": "2.8e12, 2.8e12, 2.8e12, 2.8e12 (from vibrations of 2.7, 5.0 and 5.0 THz at the site, and 4.9 and 5.1 THz across the saddle)", "r²SCAN+rVV10": "4.3e7, 4.0e8, 5.0e9, 2.0e10", "rev-vdW-DF2": "1.6e9, 7.1e9, 3.9e10, 1.0e11", "HSE06": "3.9e7, 3.7e8, 4.8e9, 2.0e10", "fastest_over_slowest": "40, 19, 8.2, 5.1"}}, "routes_in_r²SCAN+rVV10": {"barrier for hopping, in the easiest direction": "Routes of this height span the whole plane. On the corrected potential one of them has 4 moves, of 1.9, 2.2, 2.2 and 1.9 Å, and advances by (3.9, 0.0) Å. It stops at a minimum beneath the surface. "}, "sites_and_saddles_in_r²SCAN+rVV10": {"lowest site": {"nearest_neighbours_A": "3 Si at 2.38, 3 Si at 2.44", "height_over_the_clean_slab's_outermost_atom_A": -1.46, "most_displaced_atom_of_the_slab": "F, by 0.43 Å", "adatom's_Hirshfeld_moment_muB": 0.0, "highest_filled_and_lowest_empty_level_at_the_sampled_k_points_from_the_vacuum_eV": {"r²SCAN+rVV10": [-6.3, -5.46], "HSE06+D3(BJ)": [-6.65, -5.39]}, "atoms_around_the_adatom_A": "Pd 0.00 0.00 0.00; Si 2.06 1.19 -0.08; Si -2.06 1.19 -0.08; Si 0.00 -2.38 -0.08; Si 0.00 2.29 -0.83; Si -1.98 -1.15 -0.83; Si 1.98 -1.15 -0.83; F 2.29 1.32 1.50; F 0.00 -2.65 1.51; F -2.29 1.32 1.51; Si 0.00 2.22 -3.20; Si -1.92 -1.11 -3.20; Si 1.92 -1.11 -3.20; Si 0.00 0.00 -4.00"}, "saddle of the hop": {"energy_over_the_lowest_site_eV": 0.285, "place": "beneath the surface", "nearest_neighbours_A": "2 Si at 2.35, 1 Si at 2.36, 2 Si at 2.44, 1 Si at 2.47", "height_over_the_clean_slab's_outermost_atom_A": -3.54, "most_displaced_atom_of_the_slab": "Si, by 0.27 Å", "adatom's_Hirshfeld_moment_muB": 0.0, "highest_filled_and_lowest_empty_level_at_the_sampled_k_points_from_the_vacuum_eV": {"r²SCAN+rVV10": [-6.43, -5.59], "HSE06+D3(BJ)": [-6.78, -5.55]}, "adatom's_rough_share_of_the_motion_along_the_path": 0.92, "atoms_around_the_adatom_A": "Pd 0.00 0.00 0.00; Si -0.96 -1.79 -1.18; Si 1.07 1.73 -1.18; Si 1.06 -0.61 -2.02; Si -1.00 -1.72 1.40; Si 1.00 1.73 1.39; Si -0.98 0.57 2.20; Si -2.77 1.61 -1.12; Si 2.85 -1.64 1.18; Si -2.84 -0.61 -1.96; Si -0.89 2.77 -1.96; Si -2.85 1.65 1.28; Si 0.98 -2.82 2.01; Si 2.93 0.57 2.01; Si 2.95 -1.70 -1.18; F -0.92 0.54 3.79"}, "other site 1, beneath the surface": {"energy_over_the_lowest_site_eV": 0.045, "place": "beneath the surface", "nearest_neighbours_A": "2 Si at 2.36, 1 Si at 2.37, 2 Si at 2.50, 1 Si at 2.51", "height_over_the_clean_slab's_outermost_atom_A": -4.44, "most_displaced_atom_of_the_slab": "Si, by 0.14 Å", "adatom's_Hirshfeld_moment_muB": 0.0, "highest_filled_and_lowest_empty_level_at_the_sampled_k_points_from_the_vacuum_eV": {"r²SCAN+rVV10": [-6.55, -5.62]}, "atoms_around_the_adatom_A": "Pd 0.00 0.00 0.00; Si 2.04 1.18 -0.25; Si -2.04 1.18 -0.25; Si 0.00 -2.35 -0.25; Si 1.96 -1.13 -1.06; Si 0.00 2.27 -1.06; Si -1.96 -1.13 -1.06; Si 0.00 0.00 2.87; Si 1.94 1.12 2.14; Si -1.94 1.12 2.14; Si 0.00 -2.24 2.14; Si 0.00 2.22 -3.41; Si 1.92 -1.11 -3.41; Si -1.92 -1.11 -3.41; Si 0.00 0.00 -4.19"}, "other site 2, beneath the surface": {"energy_over_the_lowest_site_eV": 0.084, "place": "beneath the surface", "nearest_neighbours_A": "1 Si at 2.33, 2 Si at 2.44, 1 Si at 2.51, 1 Si at 2.52, 1 Si at 2.64, 1 Si at 2.68", "height_over_the_clean_slab's_outermost_atom_A": -3.28, "most_displaced_atom_of_the_slab": "F, by 0.21 Å", "adatom's_Hirshfeld_moment_muB": 0.0, "highest_filled_and_lowest_empty_level_at_the_sampled_k_points_from_the_vacuum_eV": {"r²SCAN+rVV10": [-6.53, -5.49]}, "atoms_around_the_adatom_A": "Pd 0.00 0.00 0.00; Si -0.33 -0.20 -2.30; Si -0.29 2.16 1.09; Si 1.73 -1.33 1.10; Si -0.31 2.07 -1.39; Si 1.64 -1.31 -1.39; Si 1.66 0.96 1.81; Si -2.16 -1.25 0.97; Si -2.24 -1.29 -1.43; Si -2.22 0.99 1.77; Si -0.26 -2.43 1.77; F 1.67 0.96 3.41; Si 1.61 3.15 -2.21; Si 3.53 -0.18 -2.20; F -2.33 0.93 3.37"}, "other site 3": {"energy_over_the_lowest_site_eV": 0.837, "nearest_neighbours_A": "1 Si at 2.22, 1 Si at 2.27", "height_over_the_clean_slab's_outermost_atom_A": -0.3, "most_displaced_atom_of_the_slab": "F, by 1.37 Å, with its neighbours 1 Si at 1.63 Å", "adatom's_Hirshfeld_moment_muB": 0.0, "highest_filled_and_lowest_empty_level_at_the_sampled_k_points_from_the_vacuum_eV": {"r²SCAN+rVV10": [-6.01, -5.05]}, "atoms_around_the_adatom_A": "Pd 0.00 0.00 0.00; Si -0.61 1.89 -1.00; Si -0.62 -0.89 -1.99; F 1.35 -2.06 0.28; Si 1.32 -2.00 -1.37; F -0.69 2.86 0.31; F -2.59 -1.94 0.30; F 3.11 1.43 0.29; Si -2.58 -1.91 -1.31; Si 1.31 2.63 -2.10; Si 3.16 1.44 -1.32; Si 3.19 -0.78 -2.07; Si -2.56 2.55 -2.08"}}, "in_the_other_searches": {"rev-vdW-DF2": {"lowest site": {"nearest_neighbours_A": "3 Si at 2.39, 3 Si at 2.45", "size_of_the_adatom's_moment_muB": 0.0}, "saddle of the easiest hop": {"nearest_neighbours_A": "1 Si at 2.35, 1 Si at 2.36, 1 Si at 2.37, 2 Si at 2.45, 1 Si at 2.53", "size_of_the_adatom's_moment_muB": 0.0}}, "PBEsol": {"lowest site": {"nearest_neighbours_A": "3 Si at 2.38, 3 Si at 2.43", "size_of_the_adatom's_moment_muB": 0.0}, "saddle of the easiest hop": {"nearest_neighbours_A": "1 Si at 2.22, 1 Si at 2.25", "size_of_the_adatom's_moment_muB": 0.0}}}, "clean_surface": {"band_edges_on_a_Γ_centred_3x3_mesh_from_the_vacuum_eV": {"r²SCAN+rVV10": [-6.69, -5.53], "HSE06+D3(BJ)": [-7.07, -5.48]}, "the_same_at_the_k_points_of_the_adatom's_runs,_which_can_miss_the_edges": {"r²SCAN+rVV10": [-6.69, -5.53], "HSE06+D3(BJ)": [-7.07, -5.47]}}, "free_atom": {"moment_muB": {"r²SCAN+rVV10": 0.0, "rev-vdW-DF2": 0.0, "PBEsol": 0.0, "HSE06+D3(BJ)": 0.0}}, "notes_on_the_results": {"doubts": ["The search met a structure in which the atom has gone beneath the surface, or displaced or reacted with its atoms, and which is 0.08 eV lower in PBEsol. So any barriers are those of a metastable adatom, and the barrier to that structure, which wasn't calculated, may be lower.", "At the lowest site the atom lies within the top layers, with six or more of their atoms around it, so it is no ordinary adatom.", "The saddle of the hop lies beneath the surface."]}, "run_times": ["r²SCAN+rVV10 relaxation of a clean slab (72 atoms): 74 s on 16 vCPUs (AMD EPYC).", "search for sites and paths on the learned potential PET-MAD-S v1.6.0 (73 atoms): 198 s on 8 vCPUs (AMD EPYC).", "r²SCAN+rVV10 single points that steer the search in the DFT code, 7 runs (73 atoms): 11 to 29 s each on one H100.", "search for sites and paths on the learned potential PET-MAD-S v1.6.0, corrected to the DFT points so far, 16 runs (73 atoms): 80 to 368 s each on 8 vCPUs (AMD EPYC, Intel Xeon).", "r²SCAN+rVV10 points that settle a minimum, and its search for lower states, in the DFT code, 4 runs (73 atoms): 29 to 66 s each on one H100.", "r²SCAN+rVV10 points that settle a saddle, and its search for lower states, in the DFT code, 5 runs (73 atoms): 33 to 48 s each on one H100.", "search for sites between the caps, on the learned potential PET-MAD-S v1.6.0 (73 atoms): 63 s on 16 vCPUs (AMD EPYC).", "search for sites between the caps, on the learned potential PET-OMat-S v1.0.0 (73 atoms): 50 s on 16 vCPUs (AMD EPYC).", "r²SCAN+rVV10 single point of a clean slab, with the search for lower states, in the DFT code (72 atoms): 52 s on 16 vCPUs (AMD EPYC).", "r²SCAN+rVV10 states of a free atom in the DFT code (1 atoms): 141 s on 8 vCPUs (AMD EPYC).", "r²SCAN+rVV10 single point of a clean slab, for its band edges, in the DFT code (72 atoms): 9 s on one H200.", "r²SCAN+rVV10 single points for the adatom's vibrations in the DFT code, 2 runs (73 atoms): 16 to 25 s each on one H100.", "rev-vdW-DF2 relaxation of a clean slab, 2 runs (72 atoms): 16 to 64 s each on 16 vCPUs (AMD EPYC).", "rev-vdW-DF2 single point of a clean slab, with the search for lower states, in the DFT code (72 atoms): 41 s on 16 vCPUs (AMD EPYC).", "rev-vdW-DF2 states of a free atom in the DFT code (1 atoms): 38 s on 8 vCPUs (AMD EPYC).", "rev-vdW-DF2 points that settle a minimum, and its search for lower states, in the DFT code, 3 runs (73 atoms): 31 to 42 s each on one H100.", "rev-vdW-DF2 points that settle a saddle, and its search for lower states, in the DFT code, 3 runs (73 atoms): 33 to 45 s each on one H100.", "rev-vdW-DF2 single points that steer the search in the DFT code, 4 runs (73 atoms): 11 to 17 s each on one H100.", "PBEsol relaxation of a clean slab, 2 runs (72 atoms): 12 to 57 s each on 16 vCPUs (AMD EPYC).", "PBEsol single point of a clean slab, with the search for lower states, in the DFT code (72 atoms): 44 s on 16 vCPUs (AMD EPYC).", "PBEsol states of a free atom in the DFT code (1 atoms): 21 s on 8 vCPUs (AMD EPYC).", "PBEsol points that settle a minimum, and its search for lower states, in the DFT code, 3 runs (73 atoms): 24 to 42 s each on one H100.", "PBEsol points that settle a saddle, and its search for lower states, in the DFT code, 3 runs (73 atoms): 26 to 34 s each on one H100.", "PBEsol single points that steer the search in the DFT code, 4 runs (73 atoms): 10 to 15 s each on one H100.", "HSE06+D3(BJ) single point of a clean slab, with the search for lower states, in the DFT code (72 atoms): 25 s on one H200.", "HSE06+D3(BJ) states of a free atom in the DFT code (1 atoms): 50 s on 8 vCPUs (Intel Xeon).", "HSE06+D3(BJ) single point of a clean slab, for its band edges, in the DFT code (72 atoms): 13 s on one H200.", "HSE06+D3(BJ) single points, with the search for lower states, in the DFT code (73 atoms): 37 s on one H100."]}